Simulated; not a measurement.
{"formula": "RbLiCu2(SO4)2(OH)·H2O", "space_group": "Cm", "property": "magnetic ground state among collinear orders", "method": {"name": "r²SCAN+U (U = 3 eV on Cu)", "program": "dft", "known_error": "It can choose the wrong order, or give one to a crystal that really has none, and on three antiferromagnets of divalent Cu in our tests, r²SCAN with a U made the strongest coupling 1.3 to 1.9 times the measured one. Its competing phases and elements may have used any of our builds. Put on one zero, their energies agreed within 0.13 meV per atom in nine of ten, but about one magnetic run in fifty ended in another state."}, "notes": ["The moments are spins alone, and a site's is that within a sphere whose radius is about 0.4 of its atom's shortest bond.", "A label such as O1 counts that element's sites, in the structure's order.", "In our tests on ten oxides and oxychlorides of divalent Cu, the gap in r²SCAN with a U missed measured ones by 0.4 eV on average, and was from 1.0 too narrow to 0.4 too wide."], "caution": "Some of these results are doubtful; see the notes after them.", "values": {"magnetic_order": "ferromagnetic", "kind_of_order_is_decided_in_this_method": false, "net_moment_μB_per_formula_unit": 1.0, "magnetisation_T": 0.052, "site_moments_μB": {"Cu": 0.38, "O1": 0.04, "O2": 0.03, "O4": 0.04}, "list_of_orders": [{"order": "parallel spins", "energy_meV_per_magnetic_atom": 0}, {"order": "spins opposed in none of the Cu–Cu pairs at 3.08 Å, none at 4.84 Å and all at 7.67 Å", "energy_meV_per_magnetic_atom": 0.0}, {"order": "spins opposed in all of the Cu–Cu pairs at 3.08 Å, half at 4.84 Å and none at 7.67 Å", "energy_meV_per_magnetic_atom": 0.6}, {"order": "spins opposed in none of the Cu–Cu pairs at 3.08 Å, all at 4.84 Å and none at 7.67 Å", "energy_meV_per_magnetic_atom": 0.9}]}, "structure": {"cell": {"a": 9.685, "b": 6.278, "c": 7.67, "beta": 106.17}, "sites": [["Rb", "2a", -0.0053, 0, -0.0047], ["Li", "2a", 0.3295, 0, 0.7741], ["Cu", "4b", 0.1837, 0.255, 0.451], ["H", "2a", 0.0762, 0, 0.6268], ["H", "2a", 0.7096, 0, 0.1797], ["H", "2a", 0.8561, 0, 0.3286], ["S", "2a", 0.3804, 0, 0.2099], ["S", "2a", 0.5859, 0, 0.7668], ["O", "2a", 0.1588, 0, 0.5802], ["O", "2a", 0.2622, 0, 0.3027], ["O", "2a", 0.3143, 0, 0.0121], ["O", "2a", 0.68, 0, 0.6386], ["O", "2a", 0.6819, 0, 0.953], ["O", "2a", 0.7532, 0, 0.3134], ["O", "4b", -0.0086, 0.3105, 0.7323], ["O", "4b", 0.4683, 0.1943, 0.2646]], "relaxed_in": "r²SCAN+U (U = 3 eV on Cu)", "starting_structure": "a calculated one from the Alexandria database"}, "ground_state": {"method": "r²SCAN+U", "program": "dft", "energy_above_hull_meV_per_atom": 57}, "notes_on_the_results": {"notes": ["By their coarse meshes of k-points, the list's energies can be several meV off.", "The lowest orders that were compared lie within 1 meV per magnetic atom of each other, so in this method the crystal would order only below about 10 K, if at all, unless other pairs of spins couple more strongly.", "Another structure of this formula, one from the Materials Project in space group P1, lies 18 meV per atom below the crystal.", "The lowest calculated mixture of competing phases rests on the fitted energy of Cu, with which that metal's compounds are usually off by 0.1 eV for each of its atoms, and seldom by over 0.3. Alloys and other metal-rich compounds of Cu are left out in r²SCAN+U, and one of them might lower the mixture.", "The magnetic order is undecided, since the lowest states are too close to rank with confidence. One of them has opposed spins and no net moment, and the values are for another.", "This is the lowest state found from 15 collinear starts. The list's distances and energies, per Cu, are from rougher runs with fewer k-points, on the structure relaxed from parallel spins. With the full k-points, and relaxed only where that promised a gain, the best other state lies within 0.1 meV per Cu of it. In the rougher runs, an opposed order at +0.6 meV per Cu has a gap in r²SCAN+U that is 0.07 eV wider than parallel spins'. The list leaves out further states, from +0.9 up.", "The electrons with a U may settle in several states, and this is the lowest that a search found in this cell."]}}